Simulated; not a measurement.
{"formula": "K4PbO4", "space_group": "P-1", "property": "effective masses", "method": {"name": "r²SCAN without spin–orbit coupling or phonons, as the bare bands' conductivity masses, averaged over each edge's carriers at 300 K", "program": "The DFT code and BoltzTraP2 26.3.1", "known_error": "We have no test on bands as narrow as its holes', whose masses depend strongly on the functional, and whose real carriers often hop as small polarons, while in our tests the electrons' masses of 12 semiconductors were 8% off HSE06's."}, "notes": ["A carrier's mass is the harmonic mean over directions.", "The distance to the next band is the least at one k-point, among the states within 0.1 eV of the edge.", "A density-of-states mass gives the effective density of states at 300 K, and can lie under the conductivity mass where a band isn't parabolic.", "Coordinates of k are in the reciprocal axes of the conventional cell.", "The remaining notes are on the crystal's structure and ground state.", "The gap in r²SCAN is typically 20 to 30% too narrow, by our tests."], "caution": "Some of these results are doubtful; see the notes after them.", "values": {"electron_mass_mₑ": 0.59, "electron_masses_by_direction_mₑ": {"at 7° from [1−11]": 0.57, "at 23° from [1−1−1]": 0.59, "at 20° from [11−1]": 0.61}, "electron_density_of_states_mass_mₑ": 0.57, "effective_density_of_conduction_states_at_300_K_per_cm3": 1.1e+19, "conduction_bottom_at": "Γ", "distance_to_the_next_conduction_band_eV": 0.98, "hole_mass_mₑ": 26, "hole_masses_by_direction_mₑ": {"at 18° from b": 22, "at 13° from [11−1]": 23, "at 23° from [1−11]": 35}, "hole_density_of_states_mass_mₑ": 19, "effective_density_of_valence_states_at_300_K_per_cm3": 2e+21, "valence_top_at": "zone-boundary point k = (0.5, 0.5, 0)", "distance_to_the_next_valence_band_eV": 0.0}, "structure": {"cell": {"a": 6.586, "b": 6.578, "c": 9.886, "alpha": 71.59, "beta": 79.6, "gamma": 67.54}, "sites": [["K", "2i", 0.2282, 0.4565, 0.1109], ["K", "2i", 0.2446, 0.2593, 0.5224], ["K", "2i", 0.2537, 0.9126, 0.3249], ["K", "2i", 0.2728, 0.0136, 0.9379], ["Pb", "2i", 0.2824, 0.6529, 0.7449], ["O", "2i", 0.0256, 0.7978, 0.8825], ["O", "2i", 0.1321, 0.6587, 0.5762], ["O", "2i", 0.4766, 0.8581, 0.6941], ["O", "2i", 0.4779, 0.3312, 0.8609]], "relaxed_in": "r²SCAN", "starting_structure": "a measured one from the Crystallography Open Database"}, "ground_state": {"method": "r²SCAN", "program": "dft", "energy_above_hull_meV_per_atom": 0, "magnetic_order": "none"}, "notes_on_the_results": {"notes": ["The valence band comes within 0.02 eV of its top at Γ too.", "A check of the slopes at some points suggests that the interpolation makes the holes about 8% too heavy."]}, "run_times": {"this_property": ["r²SCAN single point with band energies, 5 runs (18 atoms, 24 k-points): from 12 s (bands at 85 k-points) to 23 s (bands at 320 k-points) on 16 vCPUs (AMD EPYC), summing to 87 s.", "BoltzTraP2, band interpolation and Boltzmann transport (18 atoms, 16 bands, 590 irreducible k-points): 13 s on 4 vCPUs (AMD EPYC).", "Together these used 24 vCPU-minutes."]}}